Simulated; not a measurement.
{"material": "YRh₂ on ZnO(10-10)", "family": "contacts to zinc oxide and gallium oxide", "design": {"semiconductor": "ZnO", "face": "(10-10)", "contact": "YRh2"}, "name": "YRh₂ on ZnO(10-10)", "semiconductor": "ZnO", "semiconductor_face": "(10-10)", "contact": "YRh2", "contact_structure": "relaxed from COD 1537870", "contact_space_group": "Fd-3m", "spin": "none, so any magnetic order is left out", "terminating_element": null, "segregated_element": null, "method": "Periodic cells of alternating semiconductor and contact, each with two interfaces and its own orientation of the contact, which takes the strain. The learned potential PET-MAD chose each cell's endings and arrangement. Our DFT code then relaxed all but the semiconductor's middle in r²SCAN (PAW, 480 eV). A barrier joins r²SCAN's Fermi level to the bulk's HSE06 band edges through the electrostatic potential in that middle, with spin–orbit coupling in the valence edge. It and the interface energy are means of the cell's two interfaces. The interface energy is against the bulk semiconductor and the strained contact, whose strain energy is the learned potential's, at the chemical potentials given, which are in the middle of any range that is left free, and against the pure element for any added atoms. That with no reservoir has each cell at the potentials that favour it least, of those that the two crystals allow. A relaxation has settled once its forces are under 0.12 eV/Å and the next step promises under 0.03 eV, or once they are under 0.35 eV/Å and two steps have gained under 0.03 eV.", "check_against_measurements": {"summary": "This method failed its comparison with measurements on such contacts. Against published electron barriers of 28 contacts on ZnO and β-Ga₂O₃, it was 0.57 eV off (root mean square), and 0.28 eV too low on average. The difference between two contacts was 0.75 eV off, which is worse than the 0.25 eV of predicting none, as it makes barriers vary with the metal far more than measured ones do. Compounds and interface energies are unchecked. That comparison came before the search was made to favour stoichiometric faces, and a rerun of most of its cases was still worse than predicting none. The calculated gaps of ZnO and β-Ga₂O₃ are only 2.50 and 4.19 eV, against a measured 3.35 (as quoted in Allen's thesis, University of Canterbury, 2008) and 4.88 (as quoted by Mock et al., Physical Review B 96, 245205, 2017), so hole barriers are probably too low. So these values are this method's, and aren't known to be a real contact's.", "properties": {}}, "notes": ["every interface is clean and at 0 K; the search lets the outer 3 to 4 Å of each crystal mix, which for a reactive metal can take up most or all of the contact, as that may be only 11 Å thick", "the search is short and can miss the lowest arrangement, and the barriers have no image lowering or band bending", "the k-mesh is shifted to leave out the zone's centre, so states at a band's very edge aren't sampled; a negative barrier means that the Fermi level lies in the band, and its size is rough", "VASP supplied the band edges' small steps from the k-mesh to the true extrema, and the spin–orbit shift", "in choosing the cells, any more or less O than a stoichiometric face has was priced at whichever end of the semiconductor's range of chemical potentials favours it least"], "caution": "Some of these results are doubtful; see the notes after them.", "electron_barrier_eV": -0.19, "hole_barrier_eV": 2.69, "hse06_band_gap_eV": 2.5, "interface_energy_J_per_m2": -1.79, "interface_energy_with_no_reservoir_J_per_m2": -0.34, "values_are": "means over the cells", "cells_without_a_result": 0, "barrier_standard_error_eV": 0.27, "barrier_standard_error_is": "from the 0.27 eV by which such a contact's cells usually scatter", "chemical_potentials_against_the_elements_eV": {"Zn": -1.64, "O": -1.64, "Y": -1.18, "Rh": -0.59}, "cells": [{"contact_face": "(111)", "contact_strains_percent": [5.8, -1.4], "area_angstrom2": 50.8, "formula": "O54Rh26Y18Zn52", "electron_barrier_eV": -0.19, "hole_barrier_eV": 2.69, "interface_energy_J_per_m2": -1.79, "rough_electron_barriers_at_the_semiconductors_upper_and_lower_faces_from_the_field_in_its_middle_eV": [-0.08, -0.31], "k_mesh": [6, 4, 1], "largest_force_eV_per_angstrom": 0.086, "relaxation_settled": true, "thickest_mixed_layer_angstrom": 3.4, "contact_atoms": 44, "contact_atoms_over_3.6_angstrom_from_the_semiconductors": 20, "structure_from_the_learned_potential": {"lattice_angstrom": [[0.0, 5.226, 0.0], [-9.716, 0.0, 0.0], [-0.633, 1.721, 41.155]], "species": ["Rh", "Rh", "Rh", "Rh", "Rh", "Rh", "Zn", "Y", "Rh", "Zn", "Y", "Rh", "Y", "O", "O", "Zn", "Y", "Zn", "Y", "O", "O", "O", "O", "O", "Zn", "Zn", "O", "Zn", "Zn", "O", "Zn", "O", "O", "Zn", "O", "O", "O", "Zn", "Zn", "Zn", "Zn", "O", "Zn", "O", "Zn", "O", "Zn", "O", "Zn", "O", "Zn", "O", "Zn", "O", "Zn", "O", "Zn", "O", "Zn", "O", "Zn", "O", "Zn", "O", "Zn", "O", "Zn", "O", "Zn", "O", "Zn", "O", "Zn", "O", "Zn", "O", "Zn", "O", "Zn", "O", "Zn", "O", "Zn", "O", "Zn", "O", "Zn", "O", "Zn", "Zn", "Zn", "O", "O", "O", "O", "Zn", "Zn", "O", "O", "Zn", "Zn", "O", "Zn", "Zn", "O", "O", "O", "Zn", "O", "Zn", "O", "Zn", "Y", "O", "O", "Y", "Zn", "Zn", "O", "O", "Y", "Y", "Rh", "Rh", "Zn", "Y", "Rh", "Rh", "Rh", "Rh", "Rh", "Rh", "Y", "Y", "Rh", "Rh", "Y", "Y", "Rh", "Rh", "Rh", "Rh", "Rh", "Rh", "Y", "Y", "Rh", "Rh", "Y", "Y"], "cartesian_positions_angstrom": [[-6.13, 4.425, -15.951], [-6.348, 1.792, -15.942], [-8.892, 0.323, -15.907], [-3.908, 2.927, -15.676], [-1.726, 1.357, -15.784], [-1.501, 4.012, -15.6], [-9.85, 2.176, -14.147], [-3.998, 0.324, -14.237], [-7.848, 3.439, -14.346], [-5.497, 2.983, -13.713], [-7.384, 0.771, -13.465], [-10.07, -0.29, -13.417], [-2.392, 2.993, -12.775], [-5.406, 1.024, -12.647], [-3.009, 5.007, -12.231], [-8.507, 3.614, -11.944], [-4.875, 5.246, -10.764], [-8.172, 0.534, -10.488], [-1.442, 5.216, -10.599], [-1.641, 2.932, -10.528], [-8.135, 2.622, -10.354], [-4.809, 3.074, -10.395], [-6.508, 0.542, -9.397], [-3.205, 0.552, -9.392], [-3.266, 2.563, -9.328], [-6.426, 2.607, -9.381], [-9.687, 0.581, -9.18], [-0.036, 2.593, -9.252], [-6.492, 5.199, -7.5], [-3.229, 3.206, -7.515], [-3.247, 5.192, -7.46], [-6.476, 3.21, -7.533], [-0.018, 3.221, -7.451], [-9.698, 5.194, -7.322], [-4.867, 0.608, -6.579], [-1.648, 0.606, -6.528], [-8.06, 0.618, -6.514], [-4.871, 2.592, -6.543], [-8.071, 2.594, -6.532], [-1.641, 2.581, -6.502], [-4.861, 0.007, -4.667], [-4.858, 3.247, -4.704], [-1.624, -0.002, -4.63], [-1.62, 3.247, -4.678], [-8.091, -0.006, -4.629], [-8.097, 3.243, -4.692], [-6.478, 2.62, -3.74], [-6.478, 0.64, -3.74], [-3.239, 2.62, -3.74], [-3.239, 0.64, -3.74], [0.0, 2.62, -3.74], [0.0, 0.64, -3.74], [-3.239, 0.008, -1.87], [-3.239, 3.253, -1.87], [0.0, 0.008, -1.87], [0.0, 3.253, -1.87], [-6.478, 0.008, -1.87], [-6.478, 3.253, -1.87], [-4.858, 2.62, -0.935], [-4.858, 0.64, -0.935], [-1.619, 2.62, -0.935], [-1.619, 0.64, -0.935], [-8.097, 2.62, -0.935], [-8.097, 0.64, -0.935], [-1.619, 0.008, 0.935], [-1.619, 3.253, 0.935], [-8.097, 0.008, 0.935], [-8.097, 3.253, 0.935], [-4.858, 0.008, 0.935], [-4.858, 3.253, 0.935], [-3.239, 2.62, 1.87], [-3.239, 0.64, 1.87], [0.0, 2.62, 1.87], [0.0, 0.64, 1.87], [-6.478, 2.62, 1.87], [-6.478, 0.64, 1.87], [0.0, 0.008, 3.74], [0.0, 3.253, 3.74], [-6.478, 0.008, 3.74], [-6.478, 3.253, 3.74], [-3.239, 0.008, 3.74], [-3.239, 3.253, 3.74], [-1.618, 2.611, 4.654], [-1.619, 0.628, 4.702], [-8.095, 2.625, 4.66], [-8.102, 0.647, 4.658], [-4.861, 2.625, 4.659], [-4.854, 0.646, 4.658], [-8.145, 5.211, 6.482], [-4.817, 5.212, 6.485], [-1.617, 5.214, 6.561], [-1.609, 3.229, 6.546], [-8.088, 3.236, 6.561], [-4.868, 3.236, 6.561], [-6.481, 0.651, 7.342], [-3.23, 2.582, 7.434], [-9.714, 2.578, 7.454], [-3.252, 0.603, 7.504], [-9.702, 0.597, 7.517], [-6.479, 2.624, 7.494], [-6.495, 5.144, 9.067], [-3.272, 3.205, 9.315], [-3.3, 5.196, 9.367], [-9.657, 5.185, 9.378], [-9.657, 3.191, 9.339], [-6.48, 3.158, 9.496], [-1.622, 0.742, 10.189], [-4.788, 2.349, 10.248], [-5.0, 0.407, 10.291], [-1.611, 2.845, 10.296], [-7.97, 0.4, 10.326], [-8.15, 2.349, 10.318], [-6.457, 4.506, 11.811], [-4.75, 2.976, 12.142], [-8.111, 2.991, 12.21], [-1.58, 0.748, 12.351], [-2.857, 3.406, 12.556], [-0.248, 3.441, 12.664], [-3.393, 5.258, 13.265], [-6.581, 0.836, 13.34], [-4.741, 1.777, 14.032], [-8.028, 2.15, 14.413], [-1.383, 2.301, 14.615], [-6.528, 4.576, 14.808], [-9.621, 4.753, 14.819], [-2.974, 4.608, 15.377], [-5.573, 3.131, 16.683], [-3.091, 1.973, 16.797], [-0.698, 0.77, 16.828], [-7.978, 4.524, 16.871], [-5.413, 0.529, 16.874], [-0.719, 3.334, 16.956], [-3.101, 4.58, 18.548], [-7.947, 1.943, 18.19], [-9.57, 4.672, 18.986], [-4.652, 1.954, 18.945], [-1.366, 1.994, 19.518], [-6.31, 4.549, 19.427], [-8.696, 0.688, 21.128], [-3.828, 3.292, 21.095], [-8.694, 3.308, 21.04], [-3.824, 0.674, 21.123], [-1.395, 4.599, 21.191], [-6.271, 1.982, 21.018], [-1.347, 1.977, 22.745], [-6.298, 4.635, 22.651], [-7.823, 2.073, 23.181], [-3.005, 4.578, 23.314], [-9.47, 4.62, 23.989], [-4.527, 1.994, 23.65]]}, "structure_relaxed_in_r2scan": {"lattice_angstrom": [[0.0, 5.226, 0.0], [-9.716, 0.0, 0.0], [-0.697, 1.751, 41.123]], "species": ["Rh", "Rh", "Rh", "Rh", "Rh", "Rh", "Zn", "Y", "Rh", "Zn", "Y", "Rh", "Y", "O", "O", "Zn", "Y", "Zn", "Y", "O", "O", "O", "O", "O", "Zn", "Zn", "O", "Zn", "Zn", "O", "Zn", "O", "O", "Zn", "O", "O", "O", "Zn", "Zn", "Zn", "Zn", "O", "Zn", "O", "Zn", "O", "Zn", "O", "Zn", "O", "Zn", "O", "Zn", "O", "Zn", "O", "Zn", "O", "Zn", "O", "Zn", "O", "Zn", "O", "Zn", "O", "Zn", "O", "Zn", "O", "Zn", "O", "Zn", "O", "Zn", "O", "Zn", "O", "Zn", "O", "Zn", "O", "Zn", "O", "Zn", "O", "Zn", "O", "Zn", "Zn", "Zn", "O", "O", "O", "O", "Zn", "Zn", "O", "O", "Zn", "Zn", "O", "Zn", "Zn", "O", "O", "O", "Zn", "O", "Zn", "O", "Zn", "Y", "O", "O", "Y", "Zn", "Zn", "O", "O", "Y", "Y", "Rh", "Rh", "Zn", "Y", "Rh", "Rh", "Rh", "Rh", "Rh", "Rh", "Y", "Y", "Rh", "Rh", "Y", "Y", "Rh", "Rh", "Rh", "Rh", "Rh", "Rh", "Y", "Y", "Rh", "Rh", "Y", "Y"], "cartesian_positions_angstrom": [[-6.071, 4.418, -15.93], [-6.33, 1.792, -15.954], [-8.866, 0.361, -15.921], [-3.868, 2.948, -15.671], [-1.7, 1.362, -15.675], [-1.45, 4.004, -15.676], [-9.791, 2.241, -14.129], [-3.96, 0.344, -14.202], [-7.799, 3.508, -14.315], [-5.46, 2.958, -13.701], [-7.374, 0.802, -13.448], [-10.072, -0.252, -13.469], [-2.356, 3.02, -12.79], [-5.399, 1.101, -12.647], [-3.11, 4.966, -12.197], [-8.504, 3.669, -11.946], [-4.898, 5.268, -10.758], [-8.139, 0.516, -10.455], [-1.446, 5.266, -10.696], [-1.655, 2.964, -10.537], [-8.152, 2.599, -10.373], [-4.842, 3.121, -10.343], [-6.49, 0.584, -9.34], [-3.199, 0.576, -9.415], [-3.27, 2.584, -9.35], [-6.458, 2.628, -9.376], [-9.714, 0.575, -9.212], [-0.054, 2.587, -9.29], [-6.49, 5.208, -7.48], [-3.228, 3.223, -7.515], [-3.242, 5.21, -7.502], [-6.49, 3.224, -7.506], [-0.026, 3.217, -7.472], [-9.707, 5.193, -7.364], [-4.851, 0.62, -6.569], [-1.65, 0.612, -6.532], [-8.08, 0.62, -6.51], [-4.868, 2.603, -6.556], [-8.09, 2.593, -6.541], [-1.644, 2.586, -6.516], [-4.858, 0.007, -4.678], [-4.857, 3.246, -4.698], [-1.624, 0.0, -4.649], [-1.62, 3.247, -4.677], [-8.092, -0.006, -4.64], [-8.099, 3.242, -4.686], [-6.478, 2.62, -3.74], [-6.478, 0.64, -3.74], [-3.239, 2.62, -3.74], [-3.239, 0.64, -3.74], [0.0, 2.62, -3.74], [0.0, 0.64, -3.74], [-3.239, 0.008, -1.87], [-3.239, 3.253, -1.87], [0.0, 0.008, -1.87], [0.0, 3.253, -1.87], [-6.478, 0.008, -1.87], [-6.478, 3.253, -1.87], [-4.858, 2.62, -0.935], [-4.858, 0.64, -0.935], [-1.619, 2.62, -0.935], [-1.619, 0.64, -0.935], [-8.097, 2.62, -0.935], [-8.097, 0.64, -0.935], [-1.619, 0.008, 0.935], [-1.619, 3.253, 0.935], [-8.097, 0.008, 0.935], [-8.097, 3.253, 0.935], [-4.858, 0.008, 0.935], [-4.858, 3.253, 0.935], [-3.239, 2.62, 1.87], [-3.239, 0.64, 1.87], [0.0, 2.62, 1.87], [0.0, 0.64, 1.87], [-6.478, 2.62, 1.87], [-6.478, 0.64, 1.87], [0.0, 0.008, 3.74], [0.0, 3.253, 3.74], [-6.478, 0.008, 3.74], [-6.478, 3.253, 3.74], [-3.239, 0.008, 3.74], [-3.239, 3.253, 3.74], [-1.619, 2.611, 4.664], [-1.619, 0.628, 4.699], [-8.094, 2.623, 4.67], [-8.102, 0.644, 4.656], [-4.861, 2.624, 4.671], [-4.854, 0.646, 4.656], [-8.147, 5.212, 6.494], [-4.811, 5.215, 6.494], [-1.616, 5.217, 6.572], [-1.611, 3.233, 6.542], [-8.087, 3.237, 6.558], [-4.866, 3.239, 6.56], [-6.48, 0.657, 7.336], [-3.225, 2.588, 7.46], [-9.719, 2.58, 7.469], [-3.248, 0.609, 7.506], [-9.704, 0.6, 7.519], [-6.479, 2.629, 7.509], [-6.485, 5.163, 9.077], [-3.266, 3.223, 9.319], [-3.282, 5.209, 9.394], [-9.673, 5.195, 9.408], [-9.655, 3.206, 9.329], [-6.478, 3.173, 9.486], [-1.621, 0.793, 10.198], [-4.785, 2.37, 10.26], [-4.995, 0.429, 10.291], [-1.603, 2.888, 10.328], [-7.965, 0.416, 10.315], [-8.151, 2.359, 10.312], [-6.472, 4.511, 11.828], [-4.747, 2.996, 12.14], [-8.142, 2.992, 12.192], [-1.61, 0.788, 12.386], [-2.827, 3.413, 12.6], [-0.306, 3.494, 12.647], [-3.41, 5.285, 13.308], [-6.566, 0.842, 13.331], [-4.746, 1.816, 14.028], [-8.053, 2.133, 14.326], [-1.414, 2.283, 14.658], [-6.504, 4.512, 14.797], [-9.649, 4.731, 14.811], [-2.995, 4.62, 15.395], [-5.529, 3.16, 16.755], [-3.084, 1.966, 16.85], [-0.677, 0.739, 16.852], [-7.978, 4.532, 16.867], [-5.434, 0.531, 16.866], [-0.75, 3.324, 16.969], [-3.092, 4.573, 18.566], [-7.96, 1.936, 18.146], [-9.528, 4.625, 19.007], [-4.694, 1.922, 18.948], [-1.338, 1.986, 19.549], [-6.316, 4.542, 19.416], [-8.704, 0.701, 21.11], [-3.823, 3.292, 21.067], [-8.682, 3.295, 21.054], [-3.811, 0.676, 21.131], [-1.396, 4.607, 21.197], [-6.284, 1.979, 21.005], [-1.362, 2.01, 22.772], [-6.308, 4.646, 22.636], [-7.807, 2.044, 23.169], [-3.038, 4.564, 23.299], [-9.468, 4.647, 23.966], [-4.539, 2.023, 23.636]]}}], "notes_on_the_results": {"notes": ["in cell 1 one or more of the contact's atoms have at least four O neighbours, as in their oxide, which the mixed layer's thickness can miss; the barrier is that of this reacted interface", "at electron barriers under 0.37 eV the Fermi level is inside r²SCAN's own conduction band, whose electrons may hold the barrier up", "in its cell the two crystals have mixed, so the interface isn't abrupt: the barrier there is that of the mixed layer found, and not of the contact's own crystal and face, and the interface energy includes the heat of that reaction, as far as this thin cell and short search let it go", "the search could add or remove atoms at the chemical potentials given, as if from a reservoir, and the interface energy includes what that gained; had the two crystals been their only source, with pure elements left over, the same cells would give −0.34 J/m², or less if those elements reacted in turn"]}, "run_times": ["structure search with the learned potential PET-MAD (150 atoms): 840 s on 16 vCPUs (AMD EPYC).", "r²SCAN relaxation in our DFT code (150 atoms): 386 s on 16 vCPUs (Intel Xeon).", "r²SCAN single point in our DFT code (150 atoms): 1,289 s on 16 vCPUs (Intel Xeon)."]}